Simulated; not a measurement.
{"step": "SiHI* → SiI* + H*", "face": "C54-TiSi₂(111)", "about": "Part of a network of reactions for the thermal atomic layer deposition of TiSi2 on itself. The slab was cut from the crystal at rev-vdW-DF2's lattice (a = 4.805, b = 8.267, c = 8.541 Å), and is 6.9 Å thick, with its lowest 42% of atoms held and Si outermost. In rev-vdW-DF2 it had the lowest surface energy of 26 endings of 9 low-index faces that aren't polar, each in its smallest cell, at chemical potentials midway between those of the film's equilibria with its two neighbouring solids. In rev-vdW-DF2's tests of this slab with Cl, CO and an adatom, a finer k-mesh than the energies' moved an energy of adsorption by up to 0.01 eV (1.1%), a wider cell (where the site was the same) by 0.006 eV (0.5%), and more held layers by 0.04 eV (3.5%), where the percentages are of those energies' mean size. The film is taken to be this form of the crystal, though it may grow in another, or be amorphous.", "method": "Plane-wave PAW DFT in our DFT code. rev-vdW-DF2 made the structures and vibrations, from starts that learned potentials proposed, and r²SCAN+rVV10, optB88-vdW and RPBE are single points on those structures. optB88-vdW is close kin to rev-vdW-DF2, so their agreement shows little, and RPBE has no dispersion, so it binds large fragments too weakly. A star marks what is adsorbed. Each fragment is alone in its cell on a clean face, where a film that grows is crowded and rough. Energies are electronic, with no zero-point energy unless they say so. The slab is Ti24Si48, with its lowest 30 atoms held, in a cell of 1.36 nm² by 22.5 Å, with a dipole correction. Its k-mesh is 2×2 shifted for structures and 3×3 for energies, which are extrapolated from a Gaussian smearing of 0.2 eV. Each energy had a search for lower electronic states. rev-vdW-DF2's also tested for a magnet, and the other methods have spin only where it found one. Wavenumbers are with the slab held still, so by the reduced mass the stretch of a bond to one of its atoms is too low, by up to about half where that atom is much the lighter. Reactants and products are each at their lowest found, and apart, from runs that aren't among those timed here. Atoms count as bonded within 1.22 times the sum of their covalent radii plus 0.1 Å, and hollows of different stacking aren't told apart.", "search": "The learned potential PET-MAD began 18 scans and 40 guesses with the bonds half made, and refined the lowest, which it also tried at 24 other places. Another learned potential climbed from 32 copies of the lowest tops. DFT tried 4 of the lowest paths, and a lower one may exist. Moves between sites and conformers are taken to be faster than the step. One calculator jumped between all these structures, which is the likely cause of any warning on its trajectory's energy.", "known_errors": ["Against 15 barriers of small molecules on Ru, Rh, Ir and NiAl, derived from measurements (three are those of functionals that match molecular beams, one of them RPBE), the mean absolute error was 0.41 eV (46% of the mean size) in rev-vdW-DF2, 0.50 (55%) in r²SCAN+rVV10, 0.35 (39%) in optB88-vdW and 0.16 (18%) in RPBE. On average rev-vdW-DF2 put the 7 from the gas 0.56 eV (77%) too low, the 5 splittings on the surface 0.29 eV (31%) too low and the 3 recombinations 0.28 eV (22%) too high. In rev-vdW-DF2, 29 differences between them of over 0.2 eV (0.87 on average) were 58% off, and 86% had the right sign. So rev-vdW-DF2 missed our pass mark (0.2 eV and 25%, with differences under 50% off and 85% right in sign). RPBE met it. Trends between faces are barely tested. No measured case had a halogen, a precursor or a large ligand, or was on Mo or a silicide.", "A random 162 steps were searched again on PET-MAD alone, about three times as hard and from another seed. In rev-vdW-DF2 its top was over 0.1 eV lower (about 14% of a typical barrier) in 24, and that much higher in 11. Only 10 of the lower ones were converged saddles that lead to the products, and those were at most 0.5 eV lower.", "As a test of the program alone, VASP made r²SCAN+rVV10 single points on the same structures for 1099 steps of smaller fragments without spin. Its barriers differed from our DFT code's by a mean 0.004 eV (0.6% of their mean size), and by at most 0.03."], "outcome": "The top is a saddle that was converged on DFT's forces, with a negative curvature along its mode. DFT relaxations from its two sides gave the structures before and after it. Those could stop at 0.05 eV/Å, so either may be a shelf and no true minimum.", "top_above_the_reactants_eV": {"rev-vdW-DF2": 0.51, "r²SCAN+rVV10": 0.53, "optB88-vdW": 0.57, "RPBE": 0.52, "range": "0.06 eV, 11% of their mean size (0.06 eV without RPBE)"}, "reaction_energy_eV": {"rev-vdW-DF2": 0.0, "r²SCAN+rVV10": 0.07, "optB88-vdW": 0.1, "RPBE": 0.17, "range": "0.17 eV, of values near zero (0.10 eV without RPBE)", "signs": "too near zero to tell"}, "rates": {"about": "By transition-state theory, at kT/h over the highest in free energy of the top and the two sides, with no tunnelling, diffusion or count of equivalent paths. Where two fragments meet, a constant is per site, and is to be multiplied by both coverages. The adsorbate's atoms vibrate harmonically on a rigid slab, with imaginary modes and those under 50 cm⁻¹ raised to that, which understates the entropy of what is loosely bound.", "°C": [200, 300, 400], "forward": {"rev-vdW-DF2_zero_point_change_to_the_top_eV": -0.07, "rev-vdW-DF2_prefactor_over_the_top_at_300_°C_per_s": "6.0e+12", "log10_rate_constant_per_s": {"rev-vdW-DF2": [8.1, 9.0, 9.6], "r²SCAN+rVV10": [7.9, 8.8, 9.4], "optB88-vdW": [7.4, 8.4, 9.1], "RPBE": [8.0, 8.9, 9.5], "range": [0.7, 0.6, 0.5], "range_without_RPBE": [0.7, 0.6, 0.5]}}, "backward": {"rev-vdW-DF2_zero_point_change_to_the_top_eV": -0.06, "rev-vdW-DF2_prefactor_over_the_top_at_300_°C_per_s": "1.1e+13", "log10_rate_constant_per_s": {"rev-vdW-DF2": [8.2, 9.1, 9.7], "r²SCAN+rVV10": [8.7, 9.5, 10.1], "optB88-vdW": [8.6, 9.4, 10.0], "RPBE": [9.9, 10.5, 10.9], "range": [1.7, 1.4, 1.2], "range_without_RPBE": [0.5, 0.4, 0.4]}}}, "in_rev-vdW-DF2": {"apart": {"SiHI*": "Si to 2 Si and 1 Ti", "H*": "H to 1 Si and 1 Ti", "SiI*": "Si to 3 Si and 2 Ti"}, "along_the_path": {"before": {"eV_against_the_top_on_the_structures_mesh": -0.12, "parting_Si1–H2_Å": 1.64, "bonded": "Si to 2 Si and 2 Ti; H to 1 Ti"}, "top": {"eV_against_the_top_on_the_structures_mesh": 0.0, "parting_Si1–H2_Å": 2.07, "bonded": "Si to 2 Si and 1 Ti; H to 1 Si and 1 Ti"}, "after": {"eV_against_the_top_on_the_structures_mesh": -0.2, "parting_Si1–H2_Å": 2.9, "bonded": "Si to 3 Si and 2 Ti; H to 1 Si and 1 Ti"}}, "at_the_top": {"bonds_to_the_slab_Å": {"Si1–Si(s)": [2.32, 2.37], "Si1–Ti(s)": [2.6], "H2–Ti(s)": [1.85], "H2–Si(s)": [1.87]}, "own_bonds_Å": {"Si1–I3": 2.5}, "bader_charge_e": -0.63, "bader_charges_e": {"Si1": 0.17, "H2": -0.39, "I3": -0.41}, "work_function_eV": {"clean": 4.68, "with_it": 4.84}, "d_band_centre_of_the_bonded_atoms_when_clean_eV": 1.13, "largest_move_of_a_slab_atom_Å": 0.32, "wavenumbers_cm-1": "525i 20 24 89 164 299 389 623 1354", "structure_Å": "Si1 0.00 0.00 1.01; H2 -1.98 -0.54 0.75; I3 -0.16 -1.02 3.29; Ti(s) -1.66 0.05 -0.98; Si(s) 0.30 -1.54 -0.77; Si(s) -0.25 2.17 0.24; Si(s) -3.27 -1.66 -0.02"}}, "run_times": ["a search for a fragment's poses with the learned potential PET-MAD (75 atoms): 90 s on 16 vCPUs (AMD EPYC).", "a search for a step's saddles with the learned potential PET-MAD (75 atoms): 925 s on 16 vCPUs (AMD EPYC).", "rev-vdW-DF2 search for a saddle and its ends in our DFT code, with the learned potential PET-MAD choosing the steps, 2 runs (75 atoms): 419 to 728 s each on 16 vCPUs (AMD EPYC).", "rev-vdW-DF2 relaxation of a slab in our DFT code (72 atoms): 25 s on 16 vCPUs (AMD EPYC).", "rev-vdW-DF2 single point on a slab in our DFT code, with a search for lower electronic states, 3 runs (72 to 75 atoms): 15 to 251 s each on 16 vCPUs (AMD EPYC).", "r²SCAN+rVV10 single point on a slab in our DFT code, with a search for lower electronic states, 2 runs (72 to 75 atoms): 68 to 142 s each on 16 vCPUs (AMD EPYC).", "optB88-vdW single point on a slab in our DFT code, with a search for lower electronic states, 2 runs (72 to 75 atoms): 23 to 41 s each on 16 vCPUs (AMD EPYC).", "RPBE single point on a slab in our DFT code, with a search for lower electronic states, 2 runs (72 to 75 atoms): 31 to 34 s each on 16 vCPUs (AMD EPYC).", "searches for saddles and their ends with a learned potential, and not DFT (75 atoms): 16 s on one shared H100.", "rev-vdW-DF2 force constants of an adsorbate by finite differences in our DFT code (75 atoms): 227 s on 16 vCPUs (AMD EPYC)."]}